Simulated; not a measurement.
{"formula": "C28H24CoN4O10", "space_group": "P-1", "property": "refractive index and optical absorption", "method": {"name": "r²SCAN+rVV10 by independent particles, moved to HSE06's gap, without excitons, local fields, phonons or spin–orbit coupling", "program": "dft", "known_error": "We have no test on magnets, and in our tests on 54 other crystals with direct gaps over 1.2 eV, it missed the refractive index measured below the gap by 3% on average."}, "notes": ["The onsets share the error of HSE06's gap. In our tests on 44 magnetic insulators of 3d metals, HSE06 missed the measured gap, mostly an edge of absorption, by 0.7 eV on average, and was usually too wide.", "The remaining notes are on the crystal's structure and ground state.", "Without a U, the gap in r²SCAN+rVV10 of a compound with moments on an open d shell can be several times too narrow.", "r²SCAN+rVV10 can choose the wrong magnetic order, or give one to a crystal that really has none."], "caution": "Some of these results are doubtful; see the notes after them.", "structure": {"cell": {"a": 7.235, "b": 9.048, "c": 9.824, "alpha": 81.29, "beta": 81.98, "gamma": 77.67}, "sites": [["N", "2i", 0.1085, 0.6976, 0.1715], ["N", "2i", 0.3759, 0.3829, 0.8552], ["H", "2i", -0.0005, 0.3637, 0.3109], ["H", "2i", 0.08, 0.5113, 0.085], ["H", "2i", 0.0826, 0.7407, 0.5048], ["H", "2i", 0.0961, 0.1237, 0.179], ["H", "2i", 0.1573, 0.8692, 0.2684], ["H", "2i", 0.1741, 0.0215, 0.4384], ["H", "2i", 0.2349, 0.1756, 0.0476], ["H", "2i", 0.3364, 0.1814, 0.799], ["H", "2i", 0.4198, 0.5898, 0.8965], ["H", "2i", 0.4185, 0.2556, 0.5495], ["H", "2i", 0.4346, 0.0696, 0.2548], ["H", "2i", 0.5118, 0.6785, 0.6518], ["Co", "1a", 0, 0, 0], ["C", "2i", 0.0258, 0.5399, 0.4318], ["C", "2i", 0.0308, 0.4758, 0.3096], ["C", "2i", 0.0745, 0.6841, 0.4166], ["C", "2i", 0.0712, 0.5555, 0.1823], ["C", "2i", 0.1165, 0.7593, 0.2875], ["C", "2i", 0.1944, 0.9435, 0.7127], ["C", "2i", 0.3174, 0.011, 0.4648], ["C", "2i", 0.3538, 0.9707, 0.6029], ["C", "2i", 0.3777, 0.2895, 0.7588], ["C", "2i", 0.424, 0.5215, 0.8143], ["C", "2i", 0.4234, 0.3346, 0.6205], ["C", "2i", 0.4736, 0.5677, 0.6767], ["C", "2i", 0.4627, 0.04, 0.3623], ["C", "2i", 0.4741, 0.476, 0.5736], ["O", "2i", 0.0743, 0.8734, 0.6854], ["O", "2i", 0.1384, 0.7736, 0.0489], ["O", "2i", 0.1845, 0.0877, 0.0989], ["O", "2i", 0.1908, -0.0016, 0.8243], ["O", "2i", 0.3252, 0.3422, 0.9851]], "relaxed_in": "r²SCAN+rVV10", "starting_structure": "a measured one from the Crystallography Open Database"}, "values": {"refractive_index_at_long_wavelengths": 1.86, "electronic_permittivity": 3.53, "refractive_index_at_589_nm": 1.94, "refractive_index_at_589_nm_by_polarisation": {"at 30° from a": 1.59, "at 26° from b": 1.82, "at 31° from c": 2.42}, "birefringence_at_long_wavelengths": 0.665, "birefringence_at_589_nm": 0.825, "abbe_number": 12, "onset_of_direct_absorption_at_1_per_μm_eV": 2.87, "onset_above_band_gap_eV": 0.09, "onset_of_direct_absorption_at_10_per_μm_eV": 3.4, "direct_absorption_at_589_nm_per_μm": 0, "efficiency_of_an_ideal_solar_cell_0.5_μm_thick_by_direct_absorption_percent": 4.4}, "ground_state": {"method": "r²SCAN+rVV10", "program": "dft", "energy_above_hull_meV_per_atom": 295, "magnetic_order": "antiferromagnetic"}, "notes_on_the_results": {"notes": ["Every transition is moved up by 1.65 eV, which makes the least direct gap 2.79 eV, as in HSE06. That is also its band gap, to within 0.02 eV.", "The transition across r²SCAN+rVV10's least direct gap is forbidden or nearly so: its Kane energy 2|p|²/m is under 0.01 eV. The first transition at that point whose mean Kane energy is 1 eV or more lies 1.44 eV higher.", "Some polarisation reaches 1 per μm at 2.83 eV, and at 3.86 eV all of them do, a spread of 1.03 eV. The first polarisation lies at 39° from c and the last at 33° from a, 86° apart. In between, the strongest absorption falls back to 0.06 per μm, at 3.28 eV.", "Up to 10 eV, the mean ε₂, smoothed, has 5 peaks, of which the lowest in energy and the most prominent are 0.22 at 3.0 eV, 2.0 at 3.6 eV, 10 at 4.2 eV and 2.9 at 7.0 eV.", "The mean indices, the absorption, its onsets and the efficiency are from n and k averaged over the three principal polarisations, whose permittivities are the eigenvalues of the complex tensor. The electronic permittivity is the mean of those eigenvalues in the static limit, and so needn't be the mean index squared.", "Sunlight (AM1.5G) offers 3.3 mA/cm² above the band gap of 2.78 eV, of which a film 500 nm thick on a mirror, with no reflection at its front, absorbs 1.9. With only the radiative loss of a perfect absorber with that gap, a film's efficiency would be 4.4%. That is as uncertain as the absorption near the edge.", "The shift exceeds the gap that it corrects, so the strength of the absorption near the edge is uncertain. Where that absorption is strong, the index is uncertain too, even at long wavelengths. In a magnet one shift for all transitions is crude, and those within an ion's own shell, which colour many such crystals, are missing. Local fields would lower the index and the absorption most for light polarised perpendicular to its layers. In our tests on four layered semiconductors, that index less the one within the layers was 0.2 to 0.6 too high, so a large birefringence may be half the real one, and a small one many times too small or of the wrong sign."]}, "run_times": {"this_property": ["HSE06 single point with band energies (134 atoms, 6 k-points, bands at 2 k-points, spin-polarised): 3.2 min on 32 vCPUs (AMD EPYC).", "r²SCAN+rVV10 single point with independent-particle optics (134 atoms, 36 k-points, 318 empty bands, spin-polarised): 1.7 h on 32 vCPUs (AMD EPYC).", "r²SCAN+rVV10 single point with independent-particle optics (134 atoms, 36 k-points, 1 k-point for the optics, 167 empty bands, spin-polarised): 13 min on 16 vCPUs (AMD EPYC).", "Together these used 58 vCPU-hours."]}}